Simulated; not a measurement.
{"formula": "LaO(NO3)", "space_group": "Pcca", "property": "Seebeck coefficient against doping and temperature", "of": {"carriers": "holes"}, "method": {"name": "Boltzmann equation at a constant relaxation time, on r²SCAN's bands with spin–orbit coupling and without rVV10", "program": "Our DFT code and BoltzTraP2 26.3.1", "known_error": "In our only tests with gaps over 1 eV in r²SCAN, on three oxides and TiCoSb, whose gaps reach 2.2 eV, it fell short of all 14 measured coefficients, typically by a third. Our checks add no k-points between the lines that a note describes, so a value can occasionally be off by several times what they show, above all where many bands cross near an edge, as in a supercell."}, "notes": ["Each mass is that of one parabolic band with as many holes and the same conductivity or Seebeck coefficient.", "The values without an axis are for grains of all orientations side by side.", "While one sign of carrier conducts, the coefficient depends on how the relaxation time changes with energy, and not on its length. The second set of values has scattering in proportion to the density of states, which in doped crystals missed measurements by more, nearly always falling short, and sometimes had the wrong sign.", "Doping only moves the Fermi level in the static crystal's bands, which is crude at 10²¹ per cm³. Phonon drag and polarons are left out, and whether the crystal can be so doped or so heated isn't calculated.", "The remaining notes are on the crystal's structure and ground state.", "Only estimates put some other structures of this formula higher, so one may still be lower. They rest partly on a stored DFT result in VASP's r²SCAN+rVV10, shifted by a fit to the scale of our DFT code's r²SCAN+rVV10, and partly on a structure that a learned potential relaxed, and DFT didn't.", "The gap in r²SCAN+rVV10 is typically 20 to 30% too narrow, by our tests."], "caution": "Some of these results are doubtful; see the notes after them.", "values": {"net_doping_per_cm3": [1e+18, 1e+19, 1e+20, 1e+21], "seebeck_coefficient_microvolt_per_K": {"300 K": [680, 482, 286, 116], "600 K": [773, 575, 378, 188], "900 K": [822, 624, 426, 232]}, "seebeck_coefficient_with_scattering_by_density_of_states_microvolt_per_K": {"300 K": [633, 435, 237, 49], "600 K": [713, 515, 317, 125], "900 K": [767, 569, 371, 177]}, "seebeck_coefficient_by_axis_microvolt_per_K": {"a": {"300 K": [684, 486, 290, 118], "600 K": [772, 574, 376, 185], "900 K": [818, 620, 422, 226]}, "b": {"300 K": [659, 461, 264, 75], "600 K": [730, 532, 334, 139], "900 K": [782, 583, 385, 190]}, "c": {"300 K": [768, 570, 377, 225], "600 K": [857, 659, 460, 260], "900 K": [876, 678, 479, 279]}}, "conductivity_over_relaxation_time_1e18_per_ohm_m_s": {"300 K": [0.0082, 0.082, 0.8, 6.5], "600 K": [0.0052, 0.052, 0.51, 4.5], "900 K": [0.0036, 0.036, 0.36, 3.3]}, "conductivity_over_relaxation_time_by_axis_1e18_per_ohm_m_s": {"a": {"300 K": [0.012, 0.12, 1.2, 9.7], "600 K": [0.0076, 0.076, 0.74, 6.5], "900 K": [0.0052, 0.052, 0.52, 4.7]}, "b": {"300 K": [0.011, 0.11, 1.0, 7.2], "600 K": [0.0052, 0.052, 0.51, 3.9], "900 K": [0.003, 0.03, 0.29, 2.5]}, "c": {"300 K": [0.002, 0.02, 0.21, 2.6], "600 K": [0.0028, 0.028, 0.28, 3.0], "900 K": [0.0027, 0.027, 0.27, 2.7]}}, "fermi_level_below_the_valence_band_top_eV": {"300 K": [-0.15, -0.09, -0.03, 0.06], "600 K": [-0.36, -0.24, -0.12, 0.01], "900 K": [-0.6, -0.42, -0.24, -0.05]}, "conductivity_mass_in_electron_masses": {"300 K": [3.4, 3.4, 3.5, 4.3], "600 K": [5.4, 5.4, 5.5, 6.3], "900 K": [7.7, 7.7, 7.8, 8.5]}, "seebeck_mass_in_electron_masses": {"300 K": [4.3, 4.3, 4.2, 4.3], "600 K": [4.4, 4.4, 4.4, 4.3], "900 K": [4.3, 4.3, 4.3, 4.2]}, "highest_power_factor_over_relaxation_time_1e10_W_per_m_K2_s": {"300 K": 9.4, "600 K": 16, "900 K": 18}, "doping_at_that_power_factor_per_cm3": {"300 K": 5e+20, "600 K": 1e+21, "900 K": 1e+21}, "seebeck_coefficient_at_that_power_factor_microvolt_per_K": {"300 K": 160, "600 K": 188, "900 K": 232}, "gap_of_these_bands_eV": 3.34}, "structure": {"cell": {"a": 5.818, "b": 9.024, "c": 5.817}, "sites": [["La", "4c", 0, 0.1353, 0.25], ["N", "4c", 0, 0.6287, 0.25], ["O", "4c", 0, 0.4954, 0.25], ["O", "4d", 0.25, 0, 0.0107], ["O", "8f", 0.1303, 0.2965, 0.8835]], "relaxed_in": "r²SCAN+rVV10", "starting_structure": "a guess, made by putting other elements into another crystal's structure, and relaxing or resizing it with learned potentials"}, "ground_state": {"method": "r²SCAN+rVV10", "program": "our DFT code", "energy_above_hull_meV_per_atom": 0, "magnetic_order": "none"}, "notes_on_the_results": {"notes": ["The bands have a gap of 3.34 eV, against a gap of 3.35 eV without spin–orbit coupling. r²SCAN puts empty f bands too low and filled ones too high, so these results would be unreliable if the narrow f bands of La lay near a band edge, which this calculation doesn't tell.", "Within 0.3 eV of their top, the valence bands have maxima at the zone-boundary point k = (0, 0.5, 0) (one valley), at the zone-boundary point k = (0, 0.5, 0.5) (one valley, 0.06 eV lower), at the zone-boundary point k = (0.5, 0, 0) (one valley, 0.11 eV lower), at a point near k = (0, 0.17, 0) (2 valleys, 0.12 eV lower) and further off at other points. Here k is in the reciprocal axes of the conventional cell. Valleys with a barrier of under 15 meV between them count as one. Where two bands cross, the interpolation can make the crossing look like a valley.", "The sums count the calculated bands' states within 1.2 eV of the band edges, with BoltzTraP2's limit on the Fermi function's argument (fd._FD_XMAX) set to 60. For the second set, our script finds the mean squared velocity at each energy in bins of 0.005 meV, on up to eight randomly shifted k-meshes.", "BoltzTraP2 interpolated the bands from 294 k-points that symmetry leaves distinct, and misses further points near the edges by about 1 meV. The crystal's lattice planes lie up to 9.0 Å apart, so each k-point near a band edge was put on a line of 12 across the zone, at right angles to those planes. As a check, the sums were repeated with lines of half as many, and with a Fourier series that is smoother from one line to the next, each time with other random shifts. That changes the given tables of Seebeck coefficients and conductivities by 1% or less, with a coefficient's size taken as at least 86 μV/K and at most 500.", "The highest power factor is sought among the dopings of 10¹⁷ to 10²¹ per cm³ that give the coefficient the carriers' own sign, and leave the Fermi level within 0.5 eV of the gap. At 600 and 900 K it is still rising at one of those limits."]}, "run_times": {"this_property": ["Our DFT code, r²SCAN single point (24 atoms, 36 k-points): 9 s on 4 vCPUs (AMD EPYC).", "Our DFT code, r²SCAN single point (24 atoms, 150 k-points): 9 s on 16 vCPUs (AMD EPYC).", "Our DFT code, r²SCAN single point with band energies (24 atoms, 36 k-points, bands at 74 k-points): 11 s on 16 vCPUs (AMD EPYC).", "Our DFT code, r²SCAN single point with band energies (24 atoms, 36 k-points, bands at 18 k-points): 17 s on 4 vCPUs (AMD EPYC).", "Our DFT code, r²SCAN+SOC single point with band energies, 2 runs (24 atoms, 36 k-points): 17 s (bands at 36 k-points) and 47 s (bands at 86 k-points) on 16 vCPUs (AMD EPYC).", "Our DFT code, r²SCAN+SOC single point with band energies (24 atoms, 36 k-points, bands at 214 k-points): 5.8 min on 16 vCPUs (Intel Xeon).", "BoltzTraP2, band interpolation and Boltzmann transport, 3 runs (24 atoms, 16 bands): from 21 s (156 irreducible k-points) to 24 s (294 irreducible k-points) on 4 vCPUs (AMD EPYC), summing to 66 s.", "BoltzTraP2, band interpolation and search for valleys (24 atoms, 16 bands, 86 irreducible k-points): 2 s on 4 vCPUs (Intel Xeon).", "Together these used 2.0 vCPU-hours."]}}